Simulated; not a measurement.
{"formula": "HfTiFe4", "space_group": "P-3m1", "property": "orbital make-up of the electronic states", "method": {"name": "r²SCAN, with Löwdin's projections of the states", "program": "our DFT code", "known_error": "In our tests on 61 crystals, our DFT code and VASP agreed within 0.05 eV on a centre and 1 point on a share nine times in ten, but another choice of orbitals often changes a share by 10 to 60% of itself, and typically moves a centre by 0.1 eV, or by 0.3 for an early metal's d and 0.7 for a metal's p."}, "notes": ["Our DFT code projects the states on free atoms' orbitals, made orthogonal by Löwdin's method, and our own script averages over energy, so counts and shares are approximate.", "A shell's centre is the mean energy of the middle 80% of its filled states, over all its element's atoms, and its marks are the means around their 10% and 90% points. Its count includes its share of the bonds, so a formally empty shell has one too.", "Energies are from the Fermi level, and states are counted down to −12 eV, or −17 for Hf 5d and Ti 3d. A shell may have gaps between its marks, so its centre is a mean and needn't be a level. Weight in a distant band can pull a mark far out, and the centre too.", "Densities of states are of both spins, and are converged to about 5%, except beside narrow peaks and in dips. Those at the Fermi level are averaged over about 0.1 eV, so beside a steep edge they take in its tail.", "The rest of the states lies in shells that aren't named, such as most elements' outer s, or in no orbital, as between the atoms. Most metals' empty p shells aren't projected on, so their neighbours' counts and shares take in part of that weight.", "These states are calculated without spin–orbit coupling, which would split Hf 5d.", "The remaining notes are on the crystal's structure and ground state.", "r²SCAN puts the magnetic metals Cr, Fe and Co too low in energy beside many of their compounds, so one that has been made can seem unstable, most of all where that element is among its competing phases.", "r²SCAN can give a metal moments that are too large, or that the real one lacks, and can choose the wrong order."], "structure": {"cell": {"a": 4.92, "c": 7.974}, "sites": [["Hf", "2d", "1/3", "2/3", 0.0668], ["Ti", "2d", "1/3", "2/3", 0.445], ["Fe", "1a", 0, 0, 0], ["Fe", "1b", 0, 0, 0.5], ["Fe", "6i", 0.1683, 0.8317, 0.746]], "relaxed_in": "r²SCAN", "starting_structure": "a calculated one from the Materials Project"}, "values": {"filled_shells": {"Hf 5d": {"electrons_per_atom": 3.2, "centre_eV": -2.51, "lower_mark_eV": -4.7, "upper_mark_eV": -0.9}, "Ti 3d": {"electrons_per_atom": 2.9, "centre_eV": -1.98, "lower_mark_eV": -4.0, "upper_mark_eV": -0.7}, "Fe 3d": {"electrons_per_atom": 6.8, "centre_eV": -2.62, "lower_mark_eV": -4.4, "upper_mark_eV": -1.1}}, "states_at_the_fermi_level_per_eV_per_atom": 0.5, "mean_states_per_eV_per_atom_in_ranges_from_the_fermi_level": {"−1.5 to 0 eV": 1.08, "−0.3 to 0 eV": 0.44, "0 to 0.3 eV": 0.65, "0 to 1.5 eV": 1.07}, "shares_at_the_fermi_level_percent": {"Fe 3d": 52, "Ti 3d": 17, "Hf 5d": 14, "the rest": 18}, "states_at_the_fermi_level_per_eV_per_atom_of_its_element": {"Hf 5d": 0.41, "Ti 3d": 0.5, "Fe 3d": 0.39}}, "ground_state": {"method": "r²SCAN", "program": "our DFT code", "energy_above_hull_meV_per_atom": 15, "magnetic_order": "ferrimagnetic"}, "notes_on_the_results": {"notes": ["Within 1.5 eV of the Fermi level the density of states, per eV and atom and averaged over about 0.1 eV, is highest (2.35) at −1.35 eV. It stays above half of that from −2.03 to −0.98 eV, which reaches beyond those 1.5 eV. Within 1.5 eV of the Fermi level it is lowest (0.37) at −0.35 eV.", "The remaining notes are on the crystal's structure and ground state.", "The crystal lies 15 meV per atom above another structure of this formula, one built by analogy with a form of HfZrFe₄, in space group F-43m."]}, "run_times": {"this_property": ["Our DFT code, r²SCAN single point with density of states (12 atoms, 320 k-points, 2,304-point k-mesh for the density of states, spin-polarised): 95 s on 16 vCPUs (Intel Xeon)."]}}